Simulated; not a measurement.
{"material": "amorphous SiO₂/largely crystalline HfO₂ with an oxide layer of 75% Mg and 25% Sr", "family": "dipole layers between amorphous silica and largely crystalline hafnia", "design": {"dopant": "Sr", "codopant": "Mg", "share": 75}, "added_cations_1e14_per_cm2": {"Mg": 5.44, "Sr": 1.81}, "method": "Learned potentials made this structure. NEP89 quenched the two films, and PET-MAD relaxed them, and then, with every mass set to 25 u, melted the middle of the stack at 5000 K, held it at 3200 K for 4.5 ps, cooled it to 1400 K in 9 ps and then to 100 K, and relaxed it. r²SCAN at 500 eV (PAW, Γ point, dipole correction) then relaxed it for up to 12 steps, towards 0.12 eV/Å. Atoms tagged 0 stayed where the potentials put them, and those tagged 2 moved as one body. The undoped stacks' and crystalline oxides' values were calculated beforehand in the DFT code, with the same PAW files. A threshold shift is the vacuum step of a blank, which is the same stack with a layer of HfO₂, less this stack's.", "check_against_measurements": "This method missed its check: for six elements, differences between mean shifts were 0.32 V off, where 0.25 was allowed and predicting no change gives 0.44. That supports a large change's direction, and not its size. The other quantities are unchecked. Measured with Sr alone, in other stacks: the most negative of five caps of unknown dose (Kirsch et al., Applied Physics Letters, 2008), whose shifts were 0.25 to 0.6 V in size (Sivasubramani et al., VLSI Symposium 2007).", "limits": "There is no silicon channel, gate metal or fixed charge, and the layer was put at the interface by hand. The potentials have no explicit long-range electrostatics. PET-MAD's energies favour large dipoles more than r²SCAN's do, so it probably exaggerates differences between layers. The slab's free faces can set its gap. The melt's height is fixed by an assumed volume for each oxide, which the added thickness mostly repeats.", "note": "This is one small glass. Its step scatters from glass to glass by 0.6 to 1.2 V, depending on the layer, so only the mean of many is a prediction. A state's shares are as the DFT code divides it among the atoms, and another division would give other shares.", "zero_of_the_shifts": "The blank only adds HfO₂ to HfO₂, which should shift nothing, yet its vacuum step lies 0.26 ± 0.05 V from that of the stack with no layer, for an unknown cause. So the zero of these shifts is unsure by about that much, and those from the blank were mostly more negative than the measured ones.", "threshold_shift_of_all_cells_V": {"mean": -0.595, "standard_error": 0.08, "cells": 128, "mean_from_the_stack_with_no_layer": -0.33}, "r2SCAN": {"vacuum_step_hafnia_less_silica_eV": -2.4, "slab_gap_eV": 3.001, "highest_filled_state_shares": {"Si": 0.04, "O": 0.94, "Hf": 0.0, "Mg": 0.02, "Sr": 0.0}, "lowest_empty_state_shares": {"Si": 0.0, "O": 0.4, "Hf": 0.59, "Mg": 0.0, "Sr": 0.0}, "threshold_shift_V": 1.133, "largest_force_left_eV_per_angstrom": 0.083, "dopants": {"Mg": {"effective_coordination_number": 3.78, "oxygen_bond_angstrom": 2.025, "share_of_its_oxygens_on_Si": 0.6, "share_of_its_oxygens_on_Hf": 0.5}, "Sr": {"effective_coordination_number": 6.12, "oxygen_bond_angstrom": 2.629, "share_of_its_oxygens_on_Si": 0.67, "share_of_its_oxygens_on_Hf": 0.6}}, "Si_O_Si_bridges": 40, "oxygens_on_one_Si": 17, "O_O_bonds": 0}, "structure_from_the_learned_potentials": {"cell_angstrom": [10.5, 10.5, 29.0], "elements": "Si O Si O O O O O O Si O O Si O O O Si O O O Si O O O Si O O O O O Si O Si Si Si Si Si Si O O O O O Si Si O O O Si O O Si O Si Si O O Si O Si O O O O Si O O O O O Si O O O O Hf O O O O Hf O O Hf O Hf Hf O O O O O Hf O Hf O Hf O Hf Hf Hf O Hf O Hf O Hf O Hf O O Hf O O Hf O Hf O O O O O O Hf Hf Hf Hf O O O O Hf O O O O O O O O O Hf O O O Mg Mg O O Mg O O Mg O Sr O Mg Sr O Mg", "tags": "1101011001111011100000001111101011110001110010010010100110011011100100011222211212221212111121121112121222112221121122111211122112222222111122121111111111111111", "positions_angstrom": [[0.07, 4.851, 10.831], [7.726, 0.406, 10.574], [9.562, 9.841, 6.786], [4.298, 9.524, 13.27], [8.583, 8.67, 6.178], [1.134, 3.989, 10.007], [9.401, 9.112, 11.881], [3.155, 3.699, 8.341], [9.185, 4.072, 6.081], [3.865, 2.749, 13.794], [1.729, 8.783, 13.257], [2.389, 9.897, 15.598], [6.92, 7.13, 9.751], [2.905, 9.26, 8.074], [3.206, 7.674, 11.609], [6.772, 2.91, 10.607], [3.058, 9.095, 12.364], [1.441, 1.63, 7.777], [7.373, 2.01, 6.261], [2.531, 6.176, 7.791], [7.741, 3.559, 6.712], [5.068, 5.57, 8.071], [2.299, 7.861, 5.85], [6.284, 1.317, 8.532], [10.234, 1.245, 13.45], [2.327, 1.801, 9.932], [9.212, 6.85, 13.286], [4.974, 6.011, 12.47], [5.081, 0.778, 10.681], [8.574, 0.166, 7.803], [5.549, 6.409, 15.985], [7.752, 3.458, 8.368], [1.175, 9.35, 14.681], [6.471, 1.353, 10.126], [4.405, 6.651, 11.131], [8.172, 10.224, 11.988], [7.122, 0.737, 7.276], [2.515, 6.272, 6.173], [0.587, 4.054, 7.797], [2.638, 10.245, 11.28], [6.828, 9.799, 12.75], [3.622, 5.566, 10.21], [2.121, 0.061, 5.873], [1.067, 1.28, 6.208], [7.672, 4.044, 9.852], [4.037, 5.784, 5.696], [10.129, 0.573, 5.873], [0.906, 7.948, 15.485], [3.575, 5.255, 8.625], [0.416, 9.106, 7.298], [5.42, 2.944, 13.355], [7.108, 8.424, 6.877], [9.065, 4.192, 10.675], [5.492, 5.781, 6.51], [1.964, 9.177, 6.748], [7.826, 7.458, 11.026], [4.251, 9.256, 17.16], [1.657, 3.068, 8.513], [7.347, 8.009, 8.436], [2.169, 1.354, 11.452], [5.41, 7.518, 10.196], [6.373, 9.893, 6.718], [6.807, 7.17, 15.241], [3.24, 1.95, 12.516], [9.254, 7.459, 11.773], [0.985, 2.749, 5.499], [1.237, 5.369, 5.625], [7.04, 5.513, 9.693], [6.233, 7.219, 6.244], [6.572, 4.59, 6.184], [0.334, 4.105, 6.196], [0.498, 4.662, 12.395], [10.231, 4.14, 18.672], [2.274, 8.122, 21.681], [0.51, 3.188, 23.496], [4.022, 7.008, 21.967], [5.768, 5.602, 21.482], [0.477, 6.623, 19.83], [4.207, 7.194, 15.411], [7.527, 0.382, 23.433], [6.004, 5.444, 19.403], [4.018, 3.192, 23.494], [0.517, 0.38, 23.439], [4.016, 1.757, 21.969], [10.152, 2.555, 14.355], [0.522, 7.005, 21.974], [9.228, 5.779, 19.144], [7.514, 3.191, 23.492], [5.368, 1.423, 17.55], [7.752, 4.455, 14.233], [8.676, 1.54, 17.36], [10.302, 6.534, 10.852], [9.265, 4.341, 23.069], [2.551, 6.004, 17.182], [2.618, 9.76, 19.68], [2.261, 0.345, 21.484], [9.132, 2.515, 19.034], [2.172, 8.161, 18.588], [9.651, 4.396, 13.867], [2.264, 4.34, 23.069], [7.877, 10.233, 16.852], [5.766, 2.873, 21.674], [2.757, 8.009, 16.62], [4.015, 5.632, 23.435], [0.512, 1.755, 21.967], [4.029, 8.44, 23.496], [5.789, 0.653, 19.339], [0.481, 1.894, 19.779], [5.767, 4.342, 23.063], [7.522, 8.441, 23.494], [5.773, 8.125, 21.672], [2.34, 2.532, 19.014], [6.61, 10.486, 15.458], [9.265, 5.601, 21.488], [2.373, 6.085, 19.212], [5.32, 4.831, 15.68], [9.275, 9.593, 23.065], [9.276, 8.123, 21.68], [3.262, 4.292, 19.186], [2.277, 0.496, 18.24], [4.486, 9.538, 19.765], [0.527, 8.438, 23.501], [3.942, 1.648, 19.896], [3.671, 0.74, 16.649], [9.06, 7.033, 15.499], [7.518, 1.757, 21.963], [5.775, 9.59, 23.064], [7.366, 6.774, 19.813], [4.209, 6.778, 19.818], [5.77, 0.348, 21.482], [7.513, 5.634, 23.441], [7.522, 7.008, 21.968], [4.019, 0.382, 23.437], [2.264, 2.869, 21.684], [9.271, 0.348, 21.477], [2.259, 5.597, 21.486], [9.008, 8.912, 16.029], [6.848, 9.629, 18.454], [8.768, 0.978, 12.857], [7.597, 4.248, 19.091], [0.516, 5.63, 23.446], [2.274, 9.591, 23.069], [7.45, 1.664, 19.87], [9.264, 2.875, 21.676], [4.109, 1.59, 14.922], [3.427, 0.119, 9.319], [6.0, 8.927, 14.298], [2.778, 2.637, 17.082], [0.117, 0.002, 14.424], [5.387, 8.284, 18.558], [10.434, 5.5, 15.202], [5.68, 6.515, 17.635], [3.302, 4.361, 16.277], [8.892, 6.45, 17.363], [2.103, 6.115, 13.536], [0.742, 1.389, 12.185], [5.996, 4.818, 13.53], [6.663, 2.574, 15.558], [3.032, 4.005, 14.333], [5.233, 0.638, 12.61]]}, "structure_after_r2SCAN": {"cell_angstrom": [10.5, 10.5, 29.0], "elements": "Si O Si O O O O O O Si O O Si O O O Si O O O Si O O O Si O O O O O Si O Si Si Si Si Si Si O O O O O Si Si O O O Si O O Si O Si Si O O Si O Si O O O O Si O O O O O Si O O O O Hf O O O O Hf O O Hf O Hf Hf O O O O O Hf O Hf O Hf O Hf Hf Hf O Hf O Hf O Hf O Hf O O Hf O O Hf O Hf O O O O O O Hf Hf Hf Hf O O O O Hf O O O O O O O O O Hf O O O Mg Mg O O Mg O O Mg O Sr O Mg Sr O Mg", "tags": "1101011001111011100000001111101011110001110010010010100110011011100100011222211212221212111121121112121222112221121122111211122112222222111122121111111111111111", "positions_angstrom": [[0.033, 4.854, 10.862], [7.665, 0.417, 10.613], [9.562, 9.841, 6.786], [4.223, 9.536, 13.274], [8.583, 8.67, 6.178], [1.118, 4.044, 10.02], [9.343, 9.128, 11.913], [3.155, 3.699, 8.341], [9.185, 4.072, 6.081], [3.733, 2.662, 13.807], [1.697, 8.718, 13.259], [2.262, 9.833, 15.625], [6.92, 7.131, 9.751], [2.905, 9.26, 8.074], [3.203, 7.663, 11.606], [6.732, 2.93, 10.603], [3.006, 9.081, 12.353], [1.441, 1.63, 7.777], [7.373, 2.01, 6.261], [2.531, 6.176, 7.791], [7.741, 3.559, 6.712], [5.068, 5.57, 8.071], [2.299, 7.861, 5.85], [6.284, 1.317, 8.532], [10.15, 1.178, 13.443], [2.252, 1.815, 9.947], [9.148, 6.887, 13.352], [4.937, 5.969, 12.466], [5.021, 0.81, 10.671], [8.574, 0.166, 7.803], [5.506, 6.327, 15.994], [7.752, 3.458, 8.368], [1.09, 9.272, 14.667], [6.425, 1.37, 10.128], [4.406, 6.644, 11.124], [8.096, 10.216, 12.021], [7.122, 0.737, 7.276], [2.515, 6.272, 6.173], [0.587, 4.054, 7.797], [2.561, 10.211, 11.258], [6.753, 9.749, 12.759], [3.621, 5.562, 10.209], [2.121, 0.061, 5.873], [1.067, 1.28, 6.208], [7.649, 4.05, 9.844], [4.037, 5.784, 5.696], [10.129, 0.573, 5.873], [0.803, 7.858, 15.447], [3.575, 5.255, 8.625], [0.416, 9.106, 7.298], [5.288, 2.773, 13.317], [7.108, 8.424, 6.877], [9.032, 4.208, 10.676], [5.492, 5.781, 6.51], [1.964, 9.177, 6.748], [7.82, 7.438, 11.036], [4.11, 9.186, 17.193], [1.657, 3.068, 8.513], [7.347, 8.009, 8.436], [2.034, 1.302, 11.436], [5.412, 7.523, 10.209], [6.373, 9.893, 6.718], [6.78, 7.106, 15.292], [3.031, 1.882, 12.574], [9.219, 7.472, 11.83], [0.985, 2.749, 5.499], [1.237, 5.369, 5.625], [7.016, 5.516, 9.687], [6.233, 7.219, 6.244], [6.572, 4.59, 6.184], [0.334, 4.105, 6.196], [0.43, 4.61, 12.431], [10.113, 4.082, 18.736], [2.109, 8.056, 21.718], [0.346, 3.123, 23.533], [3.858, 6.943, 22.005], [5.603, 5.536, 21.519], [0.328, 6.597, 19.87], [4.161, 7.123, 15.425], [7.362, 0.316, 23.47], [5.891, 5.412, 19.433], [3.854, 3.127, 23.532], [0.352, 0.314, 23.476], [3.852, 1.692, 22.007], [10.196, 2.48, 14.368], [0.358, 6.94, 22.012], [9.103, 5.728, 19.176], [7.35, 3.126, 23.529], [5.224, 1.35, 17.588], [7.67, 4.241, 14.104], [8.503, 1.52, 17.407], [10.301, 6.544, 10.952], [9.1, 4.276, 23.106], [2.483, 5.927, 17.206], [2.42, 9.661, 19.708], [2.096, 0.28, 21.522], [8.956, 2.482, 19.08], [2.031, 8.086, 18.567], [9.589, 4.302, 13.901], [2.1, 4.275, 23.107], [7.764, 10.173, 16.942], [5.602, 2.807, 21.712], [2.669, 7.919, 16.608], [3.85, 5.567, 23.473], [0.348, 1.689, 22.004], [3.864, 8.375, 23.533], [5.617, 0.591, 19.375], [0.291, 1.803, 19.828], [5.603, 4.277, 23.101], [7.357, 8.376, 23.531], [5.608, 8.06, 21.71], [2.144, 2.461, 19.049], [6.532, 10.382, 15.511], [9.101, 5.536, 21.526], [2.217, 6.027, 19.218], [5.285, 4.747, 15.685], [9.111, 9.528, 23.102], [9.111, 8.057, 21.718], [3.009, 4.215, 19.25], [2.129, 0.429, 18.29], [4.284, 9.483, 19.806], [0.362, 8.372, 23.539], [3.79, 1.622, 19.93], [3.516, 0.686, 16.693], [9.037, 7.036, 15.551], [7.353, 1.692, 22.0], [5.611, 9.525, 23.102], [7.234, 6.731, 19.859], [4.063, 6.703, 19.838], [5.605, 0.283, 21.519], [7.349, 5.568, 23.479], [7.358, 6.943, 22.006], [3.854, 0.316, 23.475], [2.099, 2.804, 21.721], [9.106, 0.282, 21.515], [2.094, 5.531, 21.523], [8.991, 8.889, 16.222], [6.681, 9.572, 18.518], [8.638, 0.968, 12.938], [7.467, 4.198, 19.142], [0.352, 5.564, 23.484], [2.109, 9.525, 23.107], [7.277, 1.61, 19.915], [9.1, 2.81, 21.713], [3.963, 1.566, 14.99], [3.38, 0.14, 9.309], [5.922, 8.876, 14.309], [2.65, 2.58, 17.13], [0.016, -0.103, 14.375], [5.217, 8.224, 18.593], [10.272, 5.408, 15.286], [5.572, 6.446, 17.657], [3.211, 4.284, 16.277], [8.801, 6.388, 17.403], [2.106, 6.062, 13.426], [0.573, 1.28, 12.106], [5.924, 4.647, 13.415], [6.573, 2.476, 15.548], [2.986, 3.98, 14.325], [5.196, 0.627, 12.595]]}, "run_times": ["melt and quench of 2 cells with the learned potential PET-MAD, 64 runs (160 atoms): 2,382 to 5,599 s each on 4 vCPUs (AMD EPYC, Intel Xeon).", "r²SCAN relaxation, 128 runs (160 atoms): 110 to 929 s each on 16 vCPUs (AMD EPYC, Intel Xeon).", "HSE06 single point, 4 runs (160 atoms): 426 to 671 s each on 16 vCPUs (AMD EPYC)."]}